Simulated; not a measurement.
{"series": "recombinative desorption, as the reaction changes (crystal: Si; face: (001)-2×1; cover of the other sites: none; site: neighbouring atoms of two dimers in one row; a guest atom: with one As atom in the nearest like top site that isn't bonded to the site)", "what_changes": "the reaction", "about": "These values are gathered from the members' own records, and the series may have further members that aren't given here. A pair of members is compared in the methods that have both. The methods disagree on it if two put it in opposite orders, each by more than any stated margin, and it's otherwise too close to tell if one is within that margin. Signs are counted likewise. A percentage is null where the mean size is within the margin. Agreement between methods doesn't show that they're right.", "quantities": [{"quantity": "the largest rise on the whole way from the reactants to the products, any desorption included, in eV", "methods_and_checks": ["Plane-wave PAW DFT on slabs in the DFT code, with no zero-point terms. A learned potential proposed the structures, r²SCAN+rVV10 converged them, and any other method is a single point on those. This sort of step missed our check against measurements. Against 6 measured barriers to the desorption of H₂ from Si, Ge and diamond, and of HCl and HBr from Ge, with zero-point terms added and the lowest of our mechanisms for each, r²SCAN+rVV10 was off by 0.33 eV on average (15% of their mean size), and too high in 4. On the same structures the error was 0.34 eV (15%) in HSE06-D3(BJ), 0.43 eV (19%) in rev-vdW-DF2, 0.49 eV (21%) in RPBE. Of 8 differences over 0.3 eV between those cases, r²SCAN+rVV10 had the right sign in 8, and was off by 0.63 eV (39%) on average. Most of the references rest on desorption peaks with an assumed prefactor, and are uncertain by about 15%. The largest misses, on diamond, are each for one mechanism. RPBE has no dispersion term, so can put a state that dispersion binds, as it does a large adsorbed molecule, far too high. The methods' agreement is therefore also counted without it."], "members": [{"member": "Cl* + H* → HCl(g), at neighbouring atoms of two dimers in one row (Si–Cl and Si–H)", "note": "No saddle was found. Its own record lists a doubt.", "r²SCAN+rVV10": 2.86, "HSE06-D3(BJ)": 2.75, "rev-vdW-DF2": 2.44, "RPBE": 2.12}, {"member": "H* + H* → H₂(g), at neighbouring atoms of two dimers in one row (Si–H and Si–H)", "note": "Its own record lists a doubt. In one of its states a bare dimer is flat, and the methods disagree on what that costs. The program warned of one of its states in rev-vdW-DF2.", "r²SCAN+rVV10": 2.28, "HSE06-D3(BJ)": 2.25, "rev-vdW-DF2": 2.04, "RPBE": 2.08}], "agreement": {"margin": 0.03, "all methods but RPBE": {"on_each_member's_sign": {"agree": 2, "disagree": 0}, "on_each_pair's_order": {"agree": 1, "disagree": 0}}, "all methods": {"on_each_member's_sign": {"agree": 2, "disagree": 0}, "on_each_pair's_order": {"agree": 1, "disagree": 0}}, "HSE06-D3(BJ) against r²SCAN+rVV10": {"on_each_member's_sign": {"agree": 2, "disagree": 0}, "on_each_pair's_order": {"agree": 1, "disagree": 0}, "mean_difference": -0.07, "mean_absolute_difference_as_percent_of_the_mean_size": 2.7, "mean_absolute_difference_in_changes_between_members_as_percent_of_their_mean_size": 13.8}, "rev-vdW-DF2 against r²SCAN+rVV10": {"on_each_member's_sign": {"agree": 2, "disagree": 0}, "on_each_pair's_order": {"agree": 1, "disagree": 0}, "mean_difference": -0.33, "mean_absolute_difference_as_percent_of_the_mean_size": 12.8, "mean_absolute_difference_in_changes_between_members_as_percent_of_their_mean_size": 31.0}, "RPBE against r²SCAN+rVV10": {"on_each_member's_sign": {"agree": 2, "disagree": 0}, "on_each_pair's_order": {"agree": 1, "disagree": 0}, "mean_difference": -0.47, "mean_absolute_difference_as_percent_of_the_mean_size": 18.3, "mean_absolute_difference_in_changes_between_members_as_percent_of_their_mean_size": 93.1}}}, {"quantity": "the reaction energy, in eV", "methods_and_checks": ["Plane-wave PAW DFT on slabs in the DFT code, with no zero-point terms. A learned potential proposed the structures, r²SCAN+rVV10 converged them, and any other method is a single point on those. This sort of step missed our check against measurements. Against 6 measured barriers to the desorption of H₂ from Si, Ge and diamond, and of HCl and HBr from Ge, with zero-point terms added and the lowest of our mechanisms for each, r²SCAN+rVV10 was off by 0.33 eV on average (15% of their mean size), and too high in 4. On the same structures the error was 0.34 eV (15%) in HSE06-D3(BJ), 0.43 eV (19%) in rev-vdW-DF2, 0.49 eV (21%) in RPBE. Of 8 differences over 0.3 eV between those cases, r²SCAN+rVV10 had the right sign in 8, and was off by 0.63 eV (39%) on average. Most of the references rest on desorption peaks with an assumed prefactor, and are uncertain by about 15%. The largest misses, on diamond, are each for one mechanism. RPBE has no dispersion term, so can put a state that dispersion binds, as it does a large adsorbed molecule, far too high. The methods' agreement is therefore also counted without it."], "members": [{"member": "Cl* + H* → HCl(g), at neighbouring atoms of two dimers in one row (Si–Cl and Si–H)", "note": "Its own record lists a doubt.", "r²SCAN+rVV10": 2.86, "HSE06-D3(BJ)": 2.75, "rev-vdW-DF2": 2.44, "RPBE": 2.12}, {"member": "H* + H* → H₂(g), at neighbouring atoms of two dimers in one row (Si–H and Si–H)", "note": "Its own record lists a doubt. In one of its states a bare dimer is flat, and the methods disagree on what that costs.", "r²SCAN+rVV10": 2.03, "HSE06-D3(BJ)": 1.95, "rev-vdW-DF2": 1.6, "RPBE": 1.47}], "agreement": {"margin": 0.03, "all methods but RPBE": {"on_each_member's_sign": {"agree": 2, "disagree": 0}, "on_each_pair's_order": {"agree": 1, "disagree": 0}}, "all methods": {"on_each_member's_sign": {"agree": 2, "disagree": 0}, "on_each_pair's_order": {"agree": 1, "disagree": 0}}, "HSE06-D3(BJ) against r²SCAN+rVV10": {"on_each_member's_sign": {"agree": 2, "disagree": 0}, "on_each_pair's_order": {"agree": 1, "disagree": 0}, "mean_difference": -0.095, "mean_absolute_difference_as_percent_of_the_mean_size": 3.9, "mean_absolute_difference_in_changes_between_members_as_percent_of_their_mean_size": 3.6}, "rev-vdW-DF2 against r²SCAN+rVV10": {"on_each_member's_sign": {"agree": 2, "disagree": 0}, "on_each_pair's_order": {"agree": 1, "disagree": 0}, "mean_difference": -0.425, "mean_absolute_difference_as_percent_of_the_mean_size": 17.4, "mean_absolute_difference_in_changes_between_members_as_percent_of_their_mean_size": 1.2}, "RPBE against r²SCAN+rVV10": {"on_each_member's_sign": {"agree": 2, "disagree": 0}, "on_each_pair's_order": {"agree": 1, "disagree": 0}, "mean_difference": -0.65, "mean_absolute_difference_as_percent_of_the_mean_size": 26.6, "mean_absolute_difference_in_changes_between_members_as_percent_of_their_mean_size": 21.7}}}]}